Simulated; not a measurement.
{"formula": "BaBi2S4", "space_group": "P-6", "property": "refractive index and optical absorption", "method": {"name": "r²SCAN+rVV10 by independent particles, moved to HSE06's gap, without excitons, local fields, phonons or spin–orbit coupling", "program": "dft", "known_error": "In our tests on 54 crystals with direct gaps over 1.2 eV, it missed the refractive index measured below the gap by 3% on average, while Abbe numbers were about a quarter too high, and absorption near the edge was often only half the measured."}, "notes": ["If p, d or f levels of Bi form a band edge, spin–orbit coupling mixes them, which can brighten a weak or forbidden transition, though not one that parity forbids, and can shrink the spread between polarisations.", "The onsets share the error of HSE06's gap. In our tests on 56 compounds of Tl, Pb or Bi, HSE06 without spin–orbit coupling missed the measured gap by 0.5 eV on average, and was usually too wide.", "The remaining notes are on the crystal's structure and ground state.", "Without spin–orbit coupling, the gap in r²SCAN+rVV10 of a compound of Pb, Bi or Po can be far wider than the real one, as it is in PbTe and Bi₂Te₃.", "With spin–orbit coupling a gap in r²SCAN+rVV10 is usually too narrow, so it needn't be nearer the real one than the gap without."], "caution": "Some of these results are doubtful; see the notes after them.", "structure": {"cell": {"a": 21.757, "c": 4.137}, "sites": [["Ba", "1a", 0, 0, 0], ["Ba", "1c", "1/3", "2/3", 0], ["Ba", "1f", "2/3", "1/3", 0.5], ["Ba", "3j", 0.0965, 0.2524, 0], ["Ba", "3k", 0.5121, 0.4272, 0.5], ["Bi", "3j", 0.1341, 0.4757, 0], ["Bi", "3j", 0.3017, 0.2924, 0], ["Bi", "3j", 0.4494, 0.2264, 0], ["Bi", "3k", 0.1371, 0.6716, 0.5], ["Bi", "3k", 0.2174, 0.1053, 0.5], ["Bi", "3k", 0.3672, 0.0411, 0.5], ["S", "3j", 0.0308, 0.5999, 0], ["S", "3j", 0.1694, 0.1514, 0], ["S", "3j", 0.2291, 0.7336, 0], ["S", "3j", 0.2904, 0.0649, 0], ["S", "3j", 0.4397, 0.0178, 0], ["S", "3j", 0.56, 0.3491, 0], ["S", "3k", 0.0178, 0.1246, 0.5], ["S", "3k", 0.0883, 0.7702, 0.5], ["S", "3k", 0.0988, 0.3715, 0.5], ["S", "3k", 0.1912, 0.578, 0.5], ["S", "3k", 0.3754, 0.2653, 0.5], ["S", "3k", 0.4985, 0.1824, 0.5]], "relaxed_in": "r²SCAN+rVV10", "starting_structure": "a calculated one from the Materials Project"}, "values": {"refractive_index_at_long_wavelengths": 3.05, "electronic_permittivity": 9.32, "refractive_index_at_589_nm": 3.53, "refractive_index_at_589_nm_by_polarisation": {"across c": 3.38, "along c": 3.81}, "birefringence_at_long_wavelengths": 0.214, "birefringence_at_589_nm": 0.434, "abbe_number": null, "onset_of_direct_absorption_at_1_per_μm_eV": 1.93, "onset_above_band_gap_eV": 0.09, "onset_of_direct_absorption_at_10_per_μm_eV": 2.68, "direct_absorption_at_589_nm_per_μm": 2.7, "efficiency_of_an_ideal_solar_cell_0.5_μm_thick_by_direct_absorption_percent": 22.9}, "ground_state": {"method": "r²SCAN+rVV10", "program": "dft", "energy_above_hull_meV_per_atom": 0, "magnetic_order": "none"}, "notes_on_the_results": {"notes": ["Every transition is moved up by 0.34 eV, which makes the least direct gap 1.86 eV, as in HSE06. That is also its band gap, to within 0.02 eV.", "The transition across r²SCAN+rVV10's least direct gap, at M, is weak: its Kane energy 2|p|²/m is 0.13 eV, as a mean over polarisations (0.19 across c and 0.00 along c). The first transition at that point whose mean Kane energy is 1 eV or more lies 0.12 eV higher.", "Some polarisation reaches 1 per μm at 1.91 eV, and at 2.22 eV all of them do, a spread of 0.31 eV. By axis, it is first reached at 1.91 eV across c and 2.22 eV along c.", "Up to 9 eV, the mean ε₂, smoothed by 0.1 eV, has a peak of 18 at 4.0 eV.", "Light of 589 nm lies above the direct gap, so the index there is the real part of a complex one, which we haven't tested and which can change fast with the wavelength. The mean index rises by 0.4533 from 656 to 486 nm, for an Abbe number of 5.6, which doesn't count, since the crystal absorbs at or near those wavelengths.", "Sunlight (AM1.5G) offers 18.4 mA/cm² above the band gap of 1.84 eV, of which a film 500 nm thick on a mirror, with no reflection at its front, absorbs 16.1. With only the radiative loss of a perfect absorber with that gap, a film's efficiency would be 22.9%.", "Spin–orbit coupling, which is left out, narrows the least direct gap by 0.55 eV, and may move the onsets by as much. The absorption at 589 nm could then be much stronger. A solar cell's efficiency could be far from this one.", "The remaining notes are on the crystal's structure and ground state.", "The ground state's band edges weren't searched for again with spin–orbit coupling, so its gap with that may be too wide."]}, "run_times": {"this_property": ["HSE06 single point with band energies (63 atoms, 4 k-points, bands at 3 k-points): 2.8 min on 32 vCPUs (AMD EPYC).", "r²SCAN+rVV10 single point with independent-particle optics (63 atoms, 28 k-points, 634 bands, k·p interpolation between the k-points): 6.9 min on 16 vCPUs (Intel Xeon).", "r²SCAN+rVV10 single point with independent-particle optics (63 atoms, 28 k-points, 1 k-point for the optics, 156 empty bands): 2.7 min on 16 vCPUs (Intel Xeon).", "Together these used 4.1 vCPU-hours."]}}